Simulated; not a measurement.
{"material": "amorphous Zr₀.₇Si₀.₃O₁.₄₅N₀.₃₆ on GaN", "family": "amorphous insulators on GaN and silicon carbide", "design": {"channel": "GaN", "host": "Zr", "guest": "Si", "share": 0.3, "nitrogen": 0.2}, "what": "one periodic stack of amorphous Zr₀.₇Si₀.₃O₁.₄₅N₀.₃₆ and GaN(0001), with two interfaces", "formula": "Ga120Zr28H18N136O65Si12", "method": "Quenched from the melt with the learned potential PET-MAD, and partly relaxed in r²SCAN with the channel's inner planes held. The barriers use this stack's line-up, HSE06 edges for the channel, and dielectric-dependent PBE0 edges for the vibrating glass. The channel is two mirrored halves, whose backs are capped with hydrogen and face each other across a gap.", "check_against_measurements": {"summary": "Barriers for holes were compared with 18 photoemission values from three groups, mostly of simple oxides on GaN. A change of insulator within one group's values was 0.63 eV off, against 1.03 eV for predicting no change, but among the metal oxides alone it was hardly better than predicting no change. Barriers for electrons failed the same check (1.6 eV off, no better than no change), and oxynitrides, the interface's own dipole and the other properties are unchecked.", "properties": {"barrier for holes": {"bar": "missed, with an error in a change of 0.63 eV, where 0.5 was allowed and predicting no change gives 1.03", "least_change_taken_as_resolved": "0.65 eV"}}, "failed": {"barrier for electrons": "an error in a change of 1.63 eV, against a bar of 0.50 and 1.60 for predicting no change"}}, "known_limit": "Against 12 measured cases on GaN and SiC, ten of this method's conduction edges were within about 0.8 eV, as often high as low. MgO's was about 3 eV too low, and that of an oxide of Al and Ti 1.5 eV too high. So a change in the barrier for electrons between insulators was no better than predicting none.", "caveats": ["By our own rule, a cell is partly crystallised if its cations' strongest Bragg peak is over half a perfect crystal's. Glassy ones have 0.15 to 0.4 of it, and some lie between.", "The hybrid's gaps of these glasses can miss those of real films by about 2 eV either way. Silica's is 9.9 eV against a measured 8.9 (Afanas'ev and Stesmans, 2000), and MgO's barriers on GaN are 2.3 eV for holes and 0.1 for electrons, against a measured 1.2 and 2.8 (Supardan and colleagues, 2019)."], "against_photoemission": "This very pair wasn't compared. In the check's ZrO₂ on GaN, the insulator's conduction edge over the channel's valence edge is 0.32 eV below one group's measured value, and the barrier for holes is 0.75 eV above one group's measured value. Nitrogen moves the valence edge, and this design may miss by another amount.", "quench_ps": 13.8, "partly_crystallised": false, "strongest_bragg_peak_of_the_cations": 0.318, "barriers_ev": {"electrons": 1.451, "holes": 0.124}, "r2scan_gap_at_one_k_point_ev": 1.78, "largest_force_left_ev_angstrom": 0.071, "structure_from_learned_potential": {"lattice_angstrom": [[9.567, 5.524, 0.0], [-9.567, 5.524, 0.0], [0.0, 0.0, 45.409]], "sites_fractional": [["Ga", 0.9976, 0.5003, 0.6143], ["Ga", 0.1684, 0.8407, 0.6143], ["Ga", 0.0001, 0.0058, 0.6167], ["Ga", 0.1706, 0.3437, 0.6202], ["Ga", 0.3274, 0.6725, 0.6174], ["Ga", 0.3341, 0.1696, 0.6191], ["Ga", 0.5043, 0.501, 0.6185], ["Ga", 0.6604, 0.829, 0.6186], ["Ga", 0.5055, 0.0047, 0.6165], ["Ga", 0.6681, 0.3342, 0.6167], ["Ga", 0.8423, 0.669, 0.6198], ["Ga", 0.8347, 0.1692, 0.619], ["N", 0.1642, 0.6714, 0.6015], ["N", 0.3386, 0.0059, 0.6036], ["N", 0.1694, 0.1761, 0.6042], ["N", 0.3382, 0.5079, 0.6054], ["N", 0.4993, 0.8342, 0.6035], ["N", 0.4995, 0.3329, 0.6038], ["N", 0.6715, 0.6681, 0.6054], ["N", 0.828, 0.9981, 0.6053], ["N", 0.6707, 0.1698, 0.603], ["N", 0.831, 0.5003, 0.6023], ["N", 0.9996, 0.8383, 0.6028], ["N", 0.0025, 0.3326, 0.604], ["Ga", 0.1667, 0.6673, 0.5595], ["Ga", 0.3346, 0.0016, 0.5604], ["Ga", 0.1677, 0.1687, 0.5612], ["Ga", 0.3339, 0.5006, 0.5614], ["Ga", 0.5001, 0.8332, 0.5606], ["Ga", 0.4997, 0.333, 0.5608], ["Ga", 0.6678, 0.6668, 0.5616], ["Ga", 0.8322, 0.9996, 0.5613], ["Ga", 0.6678, 0.1675, 0.5604], ["Ga", 0.8324, 0.5002, 0.5601], ["Ga", 0.9989, 0.8333, 0.5603], ["Ga", 0.0007, 0.3323, 0.5608], ["N", 0.0, 0.5, 0.5466], ["N", 0.1667, 0.8333, 0.5466], ["N", 0.0, 0.0, 0.5466], ["N", 0.1667, 0.3333, 0.5466], ["N", 0.3333, 0.6667, 0.5466], ["N", 0.3333, 0.1667, 0.5466], ["N", 0.5, 0.5, 0.5466], ["N", 0.6667, 0.8333, 0.5466], ["N", 0.5, 0.0, 0.5466], ["N", 0.6667, 0.3333, 0.5466], ["N", 0.8333, 0.6667, 0.5466], ["N", 0.8333, 0.1667, 0.5466], ["Ga", 0.0, 0.5, 0.5035], ["Ga", 0.1667, 0.8333, 0.5035], ["Ga", 0.0, 0.0, 0.5035], ["Ga", 0.1667, 0.3333, 0.5035], ["Ga", 0.3333, 0.6667, 0.5035], ["Ga", 0.3333, 0.1667, 0.5035], ["Ga", 0.5, 0.5, 0.5035], ["Ga", 0.6667, 0.8333, 0.5035], ["Ga", 0.5, 0.0, 0.5035], ["Ga", 0.6667, 0.3333, 0.5035], ["Ga", 0.8333, 0.6667, 0.5035], ["Ga", 0.8333, 0.1667, 0.5035], ["N", 0.1667, 0.6667, 0.4894], ["N", 0.3333, 1.0, 0.4894], ["N", 0.1667, 0.1667, 0.4894], ["N", 0.3333, 0.5, 0.4894], ["N", 0.5, 0.8333, 0.4894], ["N", 0.5, 0.3333, 0.4894], ["N", 0.6667, 0.6667, 0.4894], ["N", 0.8333, 1.0, 0.4894], ["N", 0.6667, 0.1667, 0.4894], ["N", 0.8333, 0.5, 0.4894], ["N", 0.0, 0.8333, 0.4894], ["N", 1.0, 0.3333, 0.4894], ["Ga", 0.1667, 0.6667, 0.4463], ["Ga", 0.3333, 1.0, 0.4463], ["Ga", 0.1667, 0.1667, 0.4463], ["Ga", 0.3333, 0.5, 0.4463], ["Ga", 0.5, 0.8333, 0.4463], ["Ga", 0.5, 0.3333, 0.4463], ["Ga", 0.6667, 0.6667, 0.4463], ["Ga", 0.8333, 1.0, 0.4463], ["Ga", 0.6667, 0.1667, 0.4463], ["Ga", 0.8333, 0.5, 0.4463], ["Ga", 0.0, 0.8333, 0.4463], ["Ga", 1.0, 0.3333, 0.4463], ["N", 0.0, 0.5, 0.4322], ["N", 0.1667, 0.8333, 0.4322], ["N", 0.0, 0.0, 0.4322], ["N", 0.1667, 0.3333, 0.4322], ["N", 0.3333, 0.6667, 0.4322], ["N", 0.3333, 0.1667, 0.4322], ["N", 0.5, 0.5, 0.4322], ["N", 0.6667, 0.8333, 0.4322], ["N", 0.5, 0.0, 0.4322], ["N", 0.6667, 0.3333, 0.4322], ["N", 0.8333, 0.6667, 0.4322], ["N", 0.8333, 0.1667, 0.4322], ["Ga", 0.0, 0.5, 0.3891], ["Ga", 0.1667, 0.8333, 0.3891], ["Ga", 0.0, 0.0, 0.3891], ["Ga", 0.1667, 0.3333, 0.3891], ["Ga", 0.3333, 0.6667, 0.3891], ["Ga", 0.3333, 0.1667, 0.3891], ["Ga", 0.5, 0.5, 0.3891], ["Ga", 0.6667, 0.8333, 0.3891], ["Ga", 0.5, 0.0, 0.3891], ["Ga", 0.6667, 0.3333, 0.3891], ["Ga", 0.8333, 0.6667, 0.3891], ["Ga", 0.8333, 0.1667, 0.3891], ["N", 0.1667, 0.6667, 0.375], ["N", 0.3333, 1.0, 0.375], ["N", 0.1667, 0.1667, 0.375], ["N", 0.3333, 0.5, 0.375], ["N", 0.5, 0.8333, 0.375], ["N", 0.5, 0.3333, 0.375], ["N", 0.6667, 0.6667, 0.375], ["N", 0.8333, 1.0, 0.375], ["N", 0.6667, 0.1667, 0.375], ["N", 0.8333, 0.5, 0.375], ["N", 0.0, 0.8333, 0.375], ["N", 1.0, 0.3333, 0.375], ["H", 0.3333, 1.0, 0.3526], ["H", 0.1667, 0.1667, 0.3526], ["H", 0.3333, 0.5, 0.3526], ["H", 0.5, 0.8333, 0.3526], ["H", 0.6667, 0.6667, 0.3526], ["H", 0.6667, 0.1667, 0.3526], ["H", 0.8333, 0.5, 0.3526], ["H", 0.0, 0.8333, 0.3526], ["H", 1.0, 0.3333, 0.3526], ["Ga", 0.0065, 0.501, 0.9977], ["Ga", 0.1603, 0.8276, 0.0009], ["Ga", 0.0023, 0.9944, 0.0016], ["Ga", 0.1672, 0.3288, 0.0021], ["Ga", 0.3401, 0.6671, 0.0015], ["Ga", 0.3414, 0.1761, 0.0034], ["Ga", 0.5059, 0.5014, 0.0021], ["Ga", 0.6704, 0.8379, 0.9998], ["Ga", 0.4997, 0.9941, 0.0011], ["Ga", 0.6731, 0.3318, 0.997], ["Ga", 0.8292, 0.6656, 0.997], ["Ga", 0.8407, 0.1669, 0.9998], ["N", 0.1712, 0.6664, 0.0138], ["N", 0.3335, 0.0008, 0.0133], ["N", 0.1679, 0.1632, 0.0149], ["N", 0.3347, 0.4965, 0.0145], ["N", 0.5035, 0.8325, 0.0152], ["N", 0.5115, 0.3364, 0.0151], ["N", 0.6697, 0.6724, 0.0143], ["N", 0.8383, 0.0006, 0.0141], ["N", 0.6694, 0.1626, 0.0124], ["N", 0.8379, 0.501, 0.0114], ["N", 0.9956, 0.8273, 0.0153], ["N", 0.0017, 0.3336, 0.0141], ["Ga", 0.1667, 0.6661, 0.057], ["Ga", 0.333, 0.9994, 0.0572], ["Ga", 0.1663, 0.1658, 0.058], ["Ga", 0.3337, 0.4997, 0.0576], ["Ga", 0.5008, 0.8331, 0.0578], ["Ga", 0.5029, 0.3343, 0.0578], ["Ga", 0.6684, 0.6684, 0.0571], ["Ga", 0.8336, 1.0, 0.0572], ["Ga", 0.6673, 0.1669, 0.0565], ["Ga", 0.8341, 0.5007, 0.0556], ["Ga", 0.9986, 0.8318, 0.0575], ["Ga", 0.9997, 0.3338, 0.0572], ["N", 0.0, 0.5, 0.0713], ["N", 0.1667, 0.8333, 0.0713], ["N", 0.0, 0.0, 0.0713], ["N", 0.1667, 0.3333, 0.0713], ["N", 0.3333, 0.6667, 0.0713], ["N", 0.3333, 0.1667, 0.0713], ["N", 0.5, 0.5, 0.0713], ["N", 0.6667, 0.8333, 0.0713], ["N", 0.5, 0.0, 0.0713], ["N", 0.6667, 0.3333, 0.0713], ["N", 0.8333, 0.6667, 0.0713], ["N", 0.8333, 0.1667, 0.0713], ["Ga", 0.0, 0.5, 0.1144], ["Ga", 0.1667, 0.8333, 0.1144], ["Ga", 0.0, 0.0, 0.1144], ["Ga", 0.1667, 0.3333, 0.1144], ["Ga", 0.3333, 0.6667, 0.1144], ["Ga", 0.3333, 0.1667, 0.1144], ["Ga", 0.5, 0.5, 0.1144], ["Ga", 0.6667, 0.8333, 0.1144], ["Ga", 0.5, 0.0, 0.1144], ["Ga", 0.6667, 0.3333, 0.1144], ["Ga", 0.8333, 0.6667, 0.1144], ["Ga", 0.8333, 0.1667, 0.1144], ["N", 0.1667, 0.6667, 0.1285], ["N", 0.3333, 1.0, 0.1285], ["N", 0.1667, 0.1667, 0.1285], ["N", 0.3333, 0.5, 0.1285], ["N", 0.5, 0.8333, 0.1285], ["N", 0.5, 0.3333, 0.1285], ["N", 0.6667, 0.6667, 0.1285], ["N", 0.8333, 1.0, 0.1285], ["N", 0.6667, 0.1667, 0.1285], ["N", 0.8333, 0.5, 0.1285], ["N", 0.0, 0.8333, 0.1285], ["N", 1.0, 0.3333, 0.1285], ["Ga", 0.1667, 0.6667, 0.1716], ["Ga", 0.3333, 1.0, 0.1716], ["Ga", 0.1667, 0.1667, 0.1716], ["Ga", 0.3333, 0.5, 0.1716], ["Ga", 0.5, 0.8333, 0.1716], ["Ga", 0.5, 0.3333, 0.1716], ["Ga", 0.6667, 0.6667, 0.1716], ["Ga", 0.8333, 1.0, 0.1716], ["Ga", 0.6667, 0.1667, 0.1716], ["Ga", 0.8333, 0.5, 0.1716], ["Ga", 0.0, 0.8333, 0.1716], ["Ga", 1.0, 0.3333, 0.1716], ["N", 0.0, 0.5, 0.1857], ["N", 0.1667, 0.8333, 0.1857], ["N", 0.0, 0.0, 0.1857], ["N", 0.1667, 0.3333, 0.1857], ["N", 0.3333, 0.6667, 0.1857], ["N", 0.3333, 0.1667, 0.1857], ["N", 0.5, 0.5, 0.1857], ["N", 0.6667, 0.8333, 0.1857], ["N", 0.5, 0.0, 0.1857], ["N", 0.6667, 0.3333, 0.1857], ["N", 0.8333, 0.6667, 0.1857], ["N", 0.8333, 0.1667, 0.1857], ["Ga", 0.0, 0.5, 0.2288], ["Ga", 0.1667, 0.8333, 0.2288], ["Ga", 0.0, 0.0, 0.2288], ["Ga", 0.1667, 0.3333, 0.2288], ["Ga", 0.3333, 0.6667, 0.2288], ["Ga", 0.3333, 0.1667, 0.2288], ["Ga", 0.5, 0.5, 0.2288], ["Ga", 0.6667, 0.8333, 0.2288], ["Ga", 0.5, 0.0, 0.2288], ["Ga", 0.6667, 0.3333, 0.2288], ["Ga", 0.8333, 0.6667, 0.2288], ["Ga", 0.8333, 0.1667, 0.2288], ["N", 0.1667, 0.6667, 0.2429], ["N", 0.3333, 1.0, 0.2429], ["N", 0.1667, 0.1667, 0.2429], ["N", 0.3333, 0.5, 0.2429], ["N", 0.5, 0.8333, 0.2429], ["N", 0.5, 0.3333, 0.2429], ["N", 0.6667, 0.6667, 0.2429], ["N", 0.8333, 1.0, 0.2429], ["N", 0.6667, 0.1667, 0.2429], ["N", 0.8333, 0.5, 0.2429], ["N", 0.0, 0.8333, 0.2429], ["N", 1.0, 0.3333, 0.2429], ["H", 0.3333, 1.0, 0.2653], ["H", 0.1667, 0.1667, 0.2653], ["H", 0.3333, 0.5, 0.2653], ["H", 0.5, 0.8333, 0.2653], ["H", 0.6667, 0.6667, 0.2653], ["H", 0.6667, 0.1667, 0.2653], ["H", 0.8333, 0.5, 0.2653], ["H", 0.0, 0.8333, 0.2653], ["H", 1.0, 0.3333, 0.2653], ["N", 0.3064, 0.1526, 0.661], ["Zr", 0.689, 0.1797, 0.6845], ["O", 0.4696, 0.1905, 0.9144], ["O", 0.1465, 0.337, 0.9033], ["O", 0.6992, 0.8123, 0.7909], ["O", 0.7459, 0.0481, 0.777], ["O", 0.1322, 0.482, 0.816], ["O", 0.7342, 0.3851, 0.7148], ["O", 0.3108, 0.5413, 0.7116], ["O", 0.4491, 0.3287, 0.7236], ["O", 0.4332, 0.8845, 0.7634], ["N", 0.1559, 0.0865, 0.7962], ["O", 0.9372, 0.8789, 0.8222], ["Zr", 0.4674, 0.8173, 0.9268], ["O", 0.1506, 0.701, 0.8631], ["Zr", 0.9225, 0.0292, 0.7953], ["O", 0.9839, 0.6684, 0.7173], ["O", 0.5976, 0.1591, 0.7575], ["Zr", 0.3347, 0.2143, 0.8256], ["O", 0.2027, 0.9671, 0.8405], ["O", 0.5388, 0.5057, 0.9631], ["Zr", 0.3171, 0.6738, 0.8623], ["O", 0.0081, 0.8325, 0.9091], ["O", 0.4492, 0.9473, 0.9608], ["Zr", 0.708, 0.5072, 0.6815], ["Zr", 0.5835, 0.9171, 0.8065], ["Zr", 0.3546, 0.3238, 0.685], ["O", 0.4152, 0.2508, 0.7793], ["O", 0.0234, 0.021, 0.657], ["N", 0.8692, 0.0187, 0.9101], ["O", 0.644, 0.6302, 0.7061], ["Si", 0.9855, 0.8239, 0.9452], ["Si", 0.2954, 0.3735, 0.8849], ["O", 0.2976, 0.0225, 0.7469], ["Si", 0.1595, 0.3576, 0.8037], ["O", 0.2924, 0.6445, 0.9077], ["O", 0.8382, 0.7488, 0.7539], ["Zr", 0.9341, 0.4787, 0.7358], ["O", 0.0499, 0.453, 0.7039], ["Si", 0.1524, 0.0056, 0.6703], ["N", 0.0592, 0.7961, 0.7866], ["Zr", 0.5876, 0.3644, 0.7579], ["O", 0.0168, 0.5121, 0.6535], ["Si", 0.6364, 0.2079, 0.8378], ["O", 0.6143, 0.7473, 0.9092], ["O", 0.6706, 0.3257, 0.6581], ["Zr", 0.7007, 0.927, 0.8802], ["Zr", 0.6443, 0.5911, 0.9287], ["N", 0.4121, 0.4103, 0.913], ["Zr", 0.487, 0.5734, 0.8114], ["O", 0.4401, 0.7302, 0.8239], ["Zr", 0.2067, 0.4941, 0.9392], ["O", 0.5178, 0.4688, 0.6592], ["O", 0.0039, 0.9787, 0.9593], ["Zr", 0.8255, 0.6724, 0.7992], ["O", 0.0546, 0.4974, 0.9584], ["O", 0.6552, 0.6135, 0.8375], ["O", 0.5368, 0.0451, 0.8285], ["O", 0.0128, 0.2168, 0.8131], ["Si", 0.4399, 0.0164, 0.7449], ["O", 0.3688, 0.6606, 0.9607], ["O", 0.7064, 0.2578, 0.871], ["O", 0.1615, 0.8697, 0.6562], ["Zr", 0.158, 0.8622, 0.88], ["Zr", 0.3104, 0.994, 0.9447], ["O", 0.3485, 0.5125, 0.8647], ["Si", 0.3761, 0.2575, 0.9277], ["N", 0.607, 0.5403, 0.7773], ["O", 0.3703, 0.2004, 0.9622], ["O", 0.2134, 0.3973, 0.6616], ["N", 0.8699, 0.5581, 0.8308], ["O", 0.1687, 0.3112, 0.961], ["Zr", 0.6985, 0.4743, 0.857], ["N", 0.6463, 0.0395, 0.9159], ["O", 0.2967, 0.717, 0.6555], ["Zr", 0.0813, 0.6735, 0.6773], ["O", 0.7045, 0.4722, 0.9028], ["Zr", 0.6691, 0.2529, 0.9162], ["O", 0.5374, 0.0127, 0.6572], ["N", 0.7979, 0.1448, 0.719], ["N", 0.8682, 0.6491, 0.6604], ["O", 0.5959, 0.7816, 0.6594], ["Zr", 0.6353, 0.704, 0.7517], ["Si", 0.1704, 0.4135, 0.6965], ["Zr", 0.2274, 0.1973, 0.7545], ["O", 0.8162, 0.8891, 0.6965], ["O", 0.6643, 0.8878, 0.9596], ["O", 0.2646, 0.7661, 0.7105], ["Si", 0.7564, 0.1636, 0.7537], ["O", 0.8754, 0.1547, 0.9585], ["Si", 0.763, 0.0233, 0.9381], ["O", 0.109, 0.576, 0.7618], ["Zr", 0.9505, 0.0843, 0.7091], ["O", 0.7383, 0.9701, 0.8375], ["N", 0.8276, 0.6939, 0.9554], ["Zr", 0.0426, 0.8547, 0.7441], ["Zr", 0.4382, 0.843, 0.6845], ["O", 0.5566, 0.7965, 0.7144], ["O", 0.4396, 0.6433, 0.7699], ["O", 0.4877, 0.8423, 0.8781], ["Zr", 0.2977, 0.6631, 0.7457], ["O", 0.4951, 0.0274, 0.7105], ["N", 0.5492, 0.2988, 0.835], ["Zr", 0.9344, 0.4491, 0.8052], ["O", 0.218, 0.1204, 0.9194], ["O", 0.6941, 0.3096, 0.9573], ["Si", 0.1009, 0.9259, 0.8109], ["O", 0.1127, 0.9732, 0.7045], ["O", 0.2678, 0.2403, 0.8655], ["Si", 0.66, 0.7728, 0.691], ["O", 0.7742, 0.2694, 0.8169], ["N", 0.1334, 0.8338, 0.9599], ["O", 0.8224, 0.5004, 0.7722], ["N", 0.9967, 0.0362, 0.7502], ["N", 0.3185, 0.3853, 0.8148], ["O", 0.1776, 0.3423, 0.768], ["N", 0.1586, 0.2594, 0.7088], ["Zr", 0.0534, 0.1493, 0.9303], ["O", 0.3154, 0.9051, 0.9068], ["O", 0.8296, 0.1709, 0.6596], ["O", 0.884, 0.3134, 0.7646]]}, "structure_after_r2scan": {"lattice_angstrom": [[9.567, 5.524, 0.0], [-9.567, 5.524, 0.0], [0.0, 0.0, 45.409]], "sites_fractional": [["Ga", 0.9961, 0.499, 0.6149], ["Ga", 0.1674, 0.8394, 0.6144], ["Ga", 0.9984, 0.0042, 0.6168], ["Ga", 0.1689, 0.342, 0.6205], ["Ga", 0.3262, 0.6713, 0.6178], ["Ga", 0.3322, 0.168, 0.6193], ["Ga", 0.5024, 0.4994, 0.6187], ["Ga", 0.6587, 0.8274, 0.6188], ["Ga", 0.5038, 0.0029, 0.6168], ["Ga", 0.6665, 0.3329, 0.6167], ["Ga", 0.8404, 0.6678, 0.6199], ["Ga", 0.8328, 0.1678, 0.6192], ["N", 0.1627, 0.6699, 0.6018], ["N", 0.3374, 0.0048, 0.6036], ["N", 0.1677, 0.1747, 0.6043], ["N", 0.3365, 0.5065, 0.6055], ["N", 0.4978, 0.833, 0.6036], ["N", 0.4978, 0.3316, 0.6038], ["N", 0.6694, 0.6666, 0.6053], ["N", 0.8265, 0.9969, 0.6053], ["N", 0.6689, 0.1683, 0.6031], ["N", 0.8299, 0.499, 0.6024], ["N", 0.9987, 0.8372, 0.6028], ["N", 0.0012, 0.3317, 0.6042], ["Ga", 0.1665, 0.6671, 0.5597], ["Ga", 0.3346, 0.0016, 0.5605], ["Ga", 0.1674, 0.1687, 0.5613], ["Ga", 0.3337, 0.5006, 0.5616], ["Ga", 0.4998, 0.8332, 0.5608], ["Ga", 0.4994, 0.3327, 0.5609], ["Ga", 0.6676, 0.6666, 0.5617], ["Ga", 0.8319, 0.9995, 0.5614], ["Ga", 0.6675, 0.1673, 0.5606], ["Ga", 0.8326, 0.5002, 0.5603], ["Ga", 0.9987, 0.8331, 0.5604], ["Ga", 0.0006, 0.3323, 0.5611], ["N", 0.0, 0.5, 0.5466], ["N", 0.1667, 0.8333, 0.5466], ["N", 0.0, 0.0, 0.5466], ["N", 0.1667, 0.3333, 0.5466], ["N", 0.3333, 0.6667, 0.5466], ["N", 0.3333, 0.1667, 0.5466], ["N", 0.5, 0.5, 0.5466], ["N", 0.6667, 0.8333, 0.5466], ["N", 0.5, 0.0, 0.5466], ["N", 0.6667, 0.3333, 0.5466], ["N", 0.8333, 0.6667, 0.5466], ["N", 0.8333, 0.1667, 0.5466], ["Ga", 0.0, 0.5, 0.5035], ["Ga", 0.1667, 0.8333, 0.5035], ["Ga", 0.0, 0.0, 0.5035], ["Ga", 0.1667, 0.3333, 0.5035], ["Ga", 0.3333, 0.6667, 0.5035], ["Ga", 0.3333, 0.1667, 0.5035], ["Ga", 0.5, 0.5, 0.5035], ["Ga", 0.6667, 0.8333, 0.5035], ["Ga", 0.5, 0.0, 0.5035], ["Ga", 0.6667, 0.3333, 0.5035], ["Ga", 0.8333, 0.6667, 0.5035], ["Ga", 0.8333, 0.1667, 0.5035], ["N", 0.1667, 0.6667, 0.4894], ["N", 0.3333, 1.0, 0.4894], ["N", 0.1667, 0.1667, 0.4894], ["N", 0.3333, 0.5, 0.4894], ["N", 0.5, 0.8333, 0.4894], ["N", 0.5, 0.3333, 0.4894], ["N", 0.6667, 0.6667, 0.4894], ["N", 0.8333, 1.0, 0.4894], ["N", 0.6667, 0.1667, 0.4894], ["N", 0.8333, 0.5, 0.4894], ["N", 0.0, 0.8333, 0.4894], ["N", 1.0, 0.3333, 0.4894], ["Ga", 0.1667, 0.6667, 0.4463], ["Ga", 0.3333, 1.0, 0.4463], ["Ga", 0.1667, 0.1667, 0.4463], ["Ga", 0.3333, 0.5, 0.4463], ["Ga", 0.5, 0.8333, 0.4463], ["Ga", 0.5, 0.3333, 0.4463], ["Ga", 0.6667, 0.6667, 0.4463], ["Ga", 0.8333, 1.0, 0.4463], ["Ga", 0.6667, 0.1667, 0.4463], ["Ga", 0.8333, 0.5, 0.4463], ["Ga", 0.0, 0.8333, 0.4463], ["Ga", 1.0, 0.3333, 0.4463], ["N", 0.0, 0.5, 0.4322], ["N", 0.1667, 0.8333, 0.4322], ["N", 0.0, 0.0, 0.4322], ["N", 0.1667, 0.3333, 0.4322], ["N", 0.3333, 0.6667, 0.4322], ["N", 0.3333, 0.1667, 0.4322], ["N", 0.5, 0.5, 0.4322], ["N", 0.6667, 0.8333, 0.4322], ["N", 0.5, 0.0, 0.4322], ["N", 0.6667, 0.3333, 0.4322], ["N", 0.8333, 0.6667, 0.4322], ["N", 0.8333, 0.1667, 0.4322], ["Ga", 0.0, 0.5, 0.3891], ["Ga", 0.1667, 0.8333, 0.3891], ["Ga", 0.0, 0.0, 0.3891], ["Ga", 0.1667, 0.3333, 0.3891], ["Ga", 0.3333, 0.6667, 0.3891], ["Ga", 0.3333, 0.1667, 0.3891], ["Ga", 0.5, 0.5, 0.3891], ["Ga", 0.6667, 0.8333, 0.3891], ["Ga", 0.5, 0.0, 0.3891], ["Ga", 0.6667, 0.3333, 0.3891], ["Ga", 0.8333, 0.6667, 0.3891], ["Ga", 0.8333, 0.1667, 0.3891], ["N", 0.1667, 0.6667, 0.375], ["N", 0.3333, 1.0, 0.375], ["N", 0.1667, 0.1667, 0.375], ["N", 0.3333, 0.5, 0.375], ["N", 0.5, 0.8333, 0.375], ["N", 0.5, 0.3333, 0.375], ["N", 0.6667, 0.6667, 0.375], ["N", 0.8333, 1.0, 0.375], ["N", 0.6667, 0.1667, 0.375], ["N", 0.8333, 0.5, 0.375], ["N", 0.0, 0.8333, 0.375], ["N", 1.0, 0.3333, 0.375], ["H", 0.3333, 1.0, 0.3526], ["H", 0.1667, 0.1667, 0.3526], ["H", 0.3333, 0.5, 0.3526], ["H", 0.5, 0.8333, 0.3526], ["H", 0.6667, 0.6667, 0.3526], ["H", 0.6667, 0.1667, 0.3526], ["H", 0.8333, 0.5, 0.3526], ["H", 0.0, 0.8333, 0.3526], ["H", 1.0, 0.3333, 0.3526], ["Ga", 0.0044, 0.5008, 0.9979], ["Ga", 0.1591, 0.8288, 0.0002], ["Ga", 0.9997, 0.9936, 0.0013], ["Ga", 0.1647, 0.3279, 0.0019], ["Ga", 0.3381, 0.6656, 0.0013], ["Ga", 0.3389, 0.1735, 0.0032], ["Ga", 0.504, 0.4999, 0.0018], ["Ga", 0.6687, 0.8381, 0.9998], ["Ga", 0.4953, 0.992, 0.0005], ["Ga", 0.6696, 0.3305, 0.9968], ["Ga", 0.8273, 0.6651, 0.9971], ["Ga", 0.8377, 0.1668, 0.9998], ["N", 0.1701, 0.6671, 0.0136], ["N", 0.3315, 0.9995, 0.0139], ["N", 0.1659, 0.1623, 0.0148], ["N", 0.333, 0.4952, 0.0146], ["N", 0.5012, 0.8318, 0.0151], ["N", 0.5087, 0.3348, 0.0152], ["N", 0.6672, 0.6718, 0.0142], ["N", 0.8366, 0.0008, 0.0143], ["N", 0.6659, 0.1609, 0.0124], ["N", 0.8353, 0.4997, 0.0116], ["N", 0.994, 0.8271, 0.0153], ["N", 0.9996, 0.3331, 0.0143], ["Ga", 0.1667, 0.6665, 0.0568], ["Ga", 0.3328, 0.9993, 0.0571], ["Ga", 0.1661, 0.1657, 0.0578], ["Ga", 0.3336, 0.4995, 0.0574], ["Ga", 0.5006, 0.8332, 0.0576], ["Ga", 0.5025, 0.3341, 0.0576], ["Ga", 0.668, 0.6683, 0.0569], ["Ga", 0.8335, 1.0, 0.0572], ["Ga", 0.6666, 0.1664, 0.0563], ["Ga", 0.8337, 0.5004, 0.0555], ["Ga", 0.9986, 0.8318, 0.0574], ["Ga", 0.9995, 0.3338, 0.0571], ["N", 0.0, 0.5, 0.0713], ["N", 0.1667, 0.8333, 0.0713], ["N", 0.0, 0.0, 0.0713], ["N", 0.1667, 0.3333, 0.0713], ["N", 0.3333, 0.6667, 0.0713], ["N", 0.3333, 0.1667, 0.0713], ["N", 0.5, 0.5, 0.0713], ["N", 0.6667, 0.8333, 0.0713], ["N", 0.5, 0.0, 0.0713], ["N", 0.6667, 0.3333, 0.0713], ["N", 0.8333, 0.6667, 0.0713], ["N", 0.8333, 0.1667, 0.0713], ["Ga", 0.0, 0.5, 0.1144], ["Ga", 0.1667, 0.8333, 0.1144], ["Ga", 0.0, 0.0, 0.1144], ["Ga", 0.1667, 0.3333, 0.1144], ["Ga", 0.3333, 0.6667, 0.1144], ["Ga", 0.3333, 0.1667, 0.1144], ["Ga", 0.5, 0.5, 0.1144], ["Ga", 0.6667, 0.8333, 0.1144], ["Ga", 0.5, 0.0, 0.1144], ["Ga", 0.6667, 0.3333, 0.1144], ["Ga", 0.8333, 0.6667, 0.1144], ["Ga", 0.8333, 0.1667, 0.1144], ["N", 0.1667, 0.6667, 0.1285], ["N", 0.3333, 1.0, 0.1285], ["N", 0.1667, 0.1667, 0.1285], ["N", 0.3333, 0.5, 0.1285], ["N", 0.5, 0.8333, 0.1285], ["N", 0.5, 0.3333, 0.1285], ["N", 0.6667, 0.6667, 0.1285], ["N", 0.8333, 1.0, 0.1285], ["N", 0.6667, 0.1667, 0.1285], ["N", 0.8333, 0.5, 0.1285], ["N", 0.0, 0.8333, 0.1285], ["N", 1.0, 0.3333, 0.1285], ["Ga", 0.1667, 0.6667, 0.1716], ["Ga", 0.3333, 1.0, 0.1716], ["Ga", 0.1667, 0.1667, 0.1716], ["Ga", 0.3333, 0.5, 0.1716], ["Ga", 0.5, 0.8333, 0.1716], ["Ga", 0.5, 0.3333, 0.1716], ["Ga", 0.6667, 0.6667, 0.1716], ["Ga", 0.8333, 1.0, 0.1716], ["Ga", 0.6667, 0.1667, 0.1716], ["Ga", 0.8333, 0.5, 0.1716], ["Ga", 0.0, 0.8333, 0.1716], ["Ga", 1.0, 0.3333, 0.1716], ["N", 0.0, 0.5, 0.1857], ["N", 0.1667, 0.8333, 0.1857], ["N", 0.0, 0.0, 0.1857], ["N", 0.1667, 0.3333, 0.1857], ["N", 0.3333, 0.6667, 0.1857], ["N", 0.3333, 0.1667, 0.1857], ["N", 0.5, 0.5, 0.1857], ["N", 0.6667, 0.8333, 0.1857], ["N", 0.5, 0.0, 0.1857], ["N", 0.6667, 0.3333, 0.1857], ["N", 0.8333, 0.6667, 0.1857], ["N", 0.8333, 0.1667, 0.1857], ["Ga", 0.0, 0.5, 0.2288], ["Ga", 0.1667, 0.8333, 0.2288], ["Ga", 0.0, 0.0, 0.2288], ["Ga", 0.1667, 0.3333, 0.2288], ["Ga", 0.3333, 0.6667, 0.2288], ["Ga", 0.3333, 0.1667, 0.2288], ["Ga", 0.5, 0.5, 0.2288], ["Ga", 0.6667, 0.8333, 0.2288], ["Ga", 0.5, 0.0, 0.2288], ["Ga", 0.6667, 0.3333, 0.2288], ["Ga", 0.8333, 0.6667, 0.2288], ["Ga", 0.8333, 0.1667, 0.2288], ["N", 0.1667, 0.6667, 0.2429], ["N", 0.3333, 1.0, 0.2429], ["N", 0.1667, 0.1667, 0.2429], ["N", 0.3333, 0.5, 0.2429], ["N", 0.5, 0.8333, 0.2429], ["N", 0.5, 0.3333, 0.2429], ["N", 0.6667, 0.6667, 0.2429], ["N", 0.8333, 1.0, 0.2429], ["N", 0.6667, 0.1667, 0.2429], ["N", 0.8333, 0.5, 0.2429], ["N", 0.0, 0.8333, 0.2429], ["N", 1.0, 0.3333, 0.2429], ["H", 0.3333, 1.0, 0.2653], ["H", 0.1667, 0.1667, 0.2653], ["H", 0.3333, 0.5, 0.2653], ["H", 0.5, 0.8333, 0.2653], ["H", 0.6667, 0.6667, 0.2653], ["H", 0.6667, 0.1667, 0.2653], ["H", 0.8333, 0.5, 0.2653], ["H", 0.0, 0.8333, 0.2653], ["H", 1.0, 0.3333, 0.2653], ["N", 0.303, 0.1494, 0.6612], ["Zr", 0.6825, 0.1757, 0.6844], ["O", 0.4629, 0.1918, 0.9143], ["O", 0.1384, 0.3355, 0.9033], ["O", 0.6925, 0.8053, 0.7909], ["O", 0.737, 0.0408, 0.777], ["O", 0.1243, 0.4774, 0.8156], ["O", 0.724, 0.3775, 0.7148], ["O", 0.3022, 0.5339, 0.7122], ["O", 0.4393, 0.3201, 0.724], ["O", 0.4245, 0.8779, 0.7639], ["N", 0.145, 0.0834, 0.7963], ["O", 0.9306, 0.8726, 0.8225], ["Zr", 0.4681, 0.8111, 0.9271], ["O", 0.1388, 0.6898, 0.8631], ["Zr", 0.9126, 0.0232, 0.7957], ["O", 0.9744, 0.6589, 0.7167], ["O", 0.5871, 0.151, 0.7579], ["Zr", 0.3245, 0.2077, 0.8258], ["O", 0.1961, 0.9619, 0.8392], ["O", 0.5397, 0.4975, 0.9632], ["Zr", 0.3107, 0.6723, 0.8626], ["O", 0.997, 0.8315, 0.9089], ["O", 0.4361, 0.9376, 0.9607], ["Zr", 0.705, 0.5044, 0.6815], ["Zr", 0.5721, 0.9096, 0.8056], ["Zr", 0.3501, 0.3199, 0.6852], ["O", 0.4059, 0.2439, 0.7796], ["O", 0.0191, 0.0153, 0.6569], ["N", 0.8613, 0.0208, 0.9104], ["O", 0.6366, 0.6246, 0.7057], ["Si", 0.9803, 0.8245, 0.9451], ["Si", 0.2875, 0.3702, 0.8852], ["O", 0.2877, 0.0149, 0.7477], ["Si", 0.151, 0.3525, 0.8034], ["O", 0.2858, 0.6468, 0.9083], ["O", 0.8274, 0.739, 0.7528], ["Zr", 0.9248, 0.4701, 0.7356], ["O", 0.0391, 0.4383, 0.7044], ["Si", 0.149, 0.0023, 0.6704], ["N", 0.0486, 0.7911, 0.7856], ["Zr", 0.5784, 0.357, 0.7584], ["O", 0.0126, 0.5095, 0.6542], ["Si", 0.6255, 0.2007, 0.8373], ["O", 0.6115, 0.746, 0.9103], ["O", 0.6675, 0.3244, 0.6578], ["Zr", 0.6965, 0.9293, 0.8798], ["Zr", 0.6424, 0.5884, 0.9288], ["N", 0.4018, 0.4092, 0.9141], ["Zr", 0.4772, 0.5667, 0.8116], ["O", 0.4334, 0.7252, 0.8245], ["Zr", 0.2017, 0.4928, 0.9388], ["O", 0.5144, 0.4655, 0.6592], ["O", 0.994, 0.9768, 0.9594], ["Zr", 0.8176, 0.6673, 0.7986], ["O", 0.0528, 0.4991, 0.9589], ["O", 0.6446, 0.6051, 0.8376], ["O", 0.5271, 0.0369, 0.8284], ["O", 0.0019, 0.2135, 0.8124], ["Si", 0.4297, 0.009, 0.7453], ["O", 0.3678, 0.6527, 0.9609], ["O", 0.6942, 0.2511, 0.8707], ["O", 0.1588, 0.8668, 0.656], ["Zr", 0.1369, 0.8505, 0.8778], ["Zr", 0.3071, 0.9911, 0.9417], ["O", 0.3394, 0.5098, 0.8653], ["Si", 0.3694, 0.2573, 0.9285], ["N", 0.596, 0.5326, 0.7774], ["O", 0.3664, 0.1941, 0.9624], ["O", 0.2093, 0.3926, 0.6617], ["N", 0.8593, 0.5506, 0.8301], ["O", 0.1625, 0.3098, 0.9612], ["Zr", 0.6895, 0.4677, 0.8564], ["N", 0.6364, 0.0369, 0.9166], ["O", 0.2935, 0.7144, 0.6557], ["Zr", 0.0773, 0.6728, 0.6774], ["O", 0.6991, 0.4693, 0.9026], ["Zr", 0.6616, 0.25, 0.9158], ["O", 0.5313, 0.0087, 0.6576], ["N", 0.7849, 0.1343, 0.7191], ["N", 0.8649, 0.6483, 0.6605], ["O", 0.5943, 0.7806, 0.6593], ["Zr", 0.6266, 0.6966, 0.7516], ["Si", 0.1634, 0.4054, 0.6967], ["Zr", 0.2205, 0.1928, 0.7544], ["O", 0.8124, 0.8844, 0.6968], ["O", 0.6605, 0.8895, 0.9601], ["O", 0.257, 0.7583, 0.711], ["Si", 0.7448, 0.1552, 0.7537], ["O", 0.8689, 0.1561, 0.9587], ["Si", 0.7566, 0.0253, 0.9383], ["O", 0.0979, 0.5675, 0.7619], ["Zr", 0.9417, 0.08, 0.71], ["O", 0.7308, 0.9655, 0.837], ["N", 0.824, 0.6923, 0.9559], ["Zr", 0.0321, 0.846, 0.7432], ["Zr", 0.4326, 0.8389, 0.6851], ["O", 0.5517, 0.7919, 0.7143], ["O", 0.4325, 0.6409, 0.7705], ["O", 0.484, 0.839, 0.8793], ["Zr", 0.2868, 0.6535, 0.7462], ["O", 0.4843, 0.0197, 0.7109], ["N", 0.539, 0.2919, 0.8346], ["Zr", 0.925, 0.44, 0.8048], ["O", 0.2108, 0.1209, 0.9203], ["O", 0.6868, 0.305, 0.9573], ["Si", 0.0929, 0.9217, 0.8098], ["O", 0.1107, 0.9672, 0.7044], ["O", 0.26, 0.2366, 0.866], ["Si", 0.6559, 0.7691, 0.691], ["O", 0.7641, 0.2613, 0.817], ["N", 0.1308, 0.8391, 0.9594], ["O", 0.8138, 0.4937, 0.7721], ["N", 0.9887, 0.0291, 0.7502], ["N", 0.3084, 0.3786, 0.8152], ["O", 0.1717, 0.3388, 0.7677], ["N", 0.1537, 0.2518, 0.7086], ["Zr", 0.0464, 0.1484, 0.9302], ["O", 0.2981, 0.9061, 0.9032], ["O", 0.8232, 0.168, 0.6596], ["O", 0.8723, 0.305, 0.7644]]}, "definitions": "The barrier for holes is the channel's valence edge less the insulator's, and that for electrons is the insulator's conduction edge less the channel's. By our own rule, the glass's valence edge passes over one filled level for every 20 anions, which in oxides usually puts it 0.2 to 0.7 eV under the highest, and with nitrogen can put it further. Its conduction edge passes over up to as many empty levels that are spread over fewer than ten atoms.", "run_times": ["r²SCAN and HSE06 on the channel's crystal (4 atoms): 11 s on 16 vCPUs (Intel Xeon).", "melt, quench and vibrations of the glass with PET-MAD, 6 runs (104 atoms): 2,156 to 2,627 s each on 4 vCPUs (AMD EPYC).", "r²SCAN relaxation of the glass in the DFT code, 6 runs (104 atoms): 199 to 451 s each on 16 vCPUs (AMD EPYC, Intel Xeon).", "levels of the glass in the DFT code, once with HSE06 and twice with dielectric-dependent PBE0, 6 runs (104 atoms): 193 to 361 s each on 16 vCPUs (AMD EPYC, Intel Xeon).", "melt and quench of the insulator on the channel with PET-MAD, 10 runs (289 atoms): 654 to 1,839 s each on 16 vCPUs (AMD EPYC, Intel Xeon).", "r²SCAN relaxation of the stack in the DFT code, 10 runs (379 atoms): 376 to 595 s each on 16 vCPUs (AMD EPYC, Intel Xeon)."]}